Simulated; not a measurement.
{"material": "amorphous La₀.₈Zr₀.₂O₁.₆ on 4H-SiC", "family": "amorphous insulators on GaN and silicon carbide", "design": {"channel": "4H-SiC", "host": "La", "guest": "Zr", "share": 0.2, "nitrogen": 0}, "what": "one periodic stack of amorphous La₀.₈Zr₀.₂O₁.₆ and 4H-SiC(0001), with two interfaces", "formula": "La28Zr7C120H24O68Si120", "method": "Quenched from the melt with the learned potential PET-MAD, and partly relaxed in r²SCAN with the channel's inner planes held. The barriers use this stack's line-up, HSE06 edges for the channel, and dielectric-dependent PBE0 edges for the vibrating glass. The channel is two mirrored halves, whose backs are capped with hydrogen and face each other across a gap.", "check_against_measurements": {"summary": "Barriers for holes were compared with 18 photoemission values from three groups, mostly of simple oxides on GaN. A change of insulator within one group's values was 0.63 eV off, against 1.03 eV for predicting no change, but among the metal oxides alone it was hardly better than predicting no change. Barriers for electrons failed the same check (1.6 eV off, no better than no change), and oxynitrides, the interface's own dipole and the other properties are unchecked.", "properties": {"barrier for holes": {"bar": "missed, with an error in a change of 0.63 eV, where 0.5 was allowed and predicting no change gives 1.03", "least_change_taken_as_resolved": "0.65 eV"}}, "failed": {"barrier for electrons": "an error in a change of 1.63 eV, against a bar of 0.50 and 1.60 for predicting no change"}}, "known_limit": "Against 12 measured cases on GaN and SiC, ten of this method's conduction edges were within about 0.8 eV, as often high as low. MgO's was about 3 eV too low, and that of an oxide of Al and Ti 1.5 eV too high. So a change in the barrier for electrons between insulators was no better than predicting none.", "caveats": ["By our own rule, a cell is partly crystallised if its cations' strongest Bragg peak is over half a perfect crystal's. Glassy ones have 0.15 to 0.4 of it, and some lie between.", "The hybrid's gaps of these glasses can miss those of real films by about 2 eV either way. Silica's is 9.9 eV against a measured 8.9 (Afanas'ev and Stesmans, 2000), and MgO's barriers on GaN are 2.3 eV for holes and 0.1 for electrons, against a measured 1.2 and 2.8 (Supardan and colleagues, 2019)."], "caution": "Some of these results are doubtful; see the notes after them.", "quench_ps": 13.8, "partly_crystallised": false, "strongest_bragg_peak_of_the_cations": 0.31, "barriers_ev": {"electrons": 0.681, "holes": 1.657}, "r2scan_gap_at_one_k_point_ev": 1.707, "largest_force_left_ev_angstrom": 0.449, "structure_from_learned_potential": {"lattice_angstrom": [[9.228, 5.328, 0.0], [-9.228, 5.328, 0.0], [0.0, 0.0, 46.361]], "sites_fractional": [["Si", 0.9992, 0.5016, 0.5873], ["Si", 0.1621, 0.8322, 0.5912], ["Si", 0.9989, 0.0007, 0.5919], ["Si", 0.17, 0.3447, 0.59], ["Si", 0.3284, 0.6698, 0.5896], ["Si", 0.3335, 0.1728, 0.593], ["Si", 0.4988, 0.5058, 0.5911], ["Si", 0.6675, 0.8364, 0.5925], ["Si", 0.5, 0.0024, 0.5933], ["Si", 0.6677, 0.3333, 0.5925], ["Si", 0.8314, 0.6675, 0.5915], ["Si", 0.8376, 0.1709, 0.5918], ["C", 0.1636, 0.6695, 0.5757], ["C", 0.3321, 0.0021, 0.5791], ["C", 0.1658, 0.1704, 0.5785], ["C", 0.3355, 0.5064, 0.576], ["C", 0.5007, 0.8368, 0.5783], ["C", 0.5014, 0.3369, 0.5785], ["C", 0.6676, 0.6703, 0.5777], ["C", 0.8337, 0.0023, 0.578], ["C", 0.6677, 0.1676, 0.5785], ["C", 0.8304, 0.5011, 0.5774], ["C", 0.9976, 0.8341, 0.5776], ["C", 0.9994, 0.3353, 0.5762], ["Si", 0.1659, 0.667, 0.5359], ["Si", 0.3333, 0.0005, 0.5377], ["Si", 0.1665, 0.167, 0.5374], ["Si", 0.3341, 0.5011, 0.5363], ["Si", 0.5007, 0.8344, 0.5374], ["Si", 0.5002, 0.3336, 0.5375], ["Si", 0.6669, 0.6675, 0.5371], ["Si", 0.8332, 0.0002, 0.5373], ["Si", 0.6664, 0.1664, 0.5375], ["Si", 0.8327, 0.5, 0.5367], ["Si", 0.9994, 0.8335, 0.537], ["Si", 0.9996, 0.3334, 0.5362], ["C", 0.1667, 0.5, 0.5233], ["C", 0.3333, 0.8333, 0.5233], ["C", 0.1667, 1.0, 0.5233], ["C", 0.3333, 0.3333, 0.5233], ["C", 0.5, 0.6667, 0.5233], ["C", 0.5, 0.1667, 0.5233], ["C", 0.6667, 0.5, 0.5233], ["C", 0.8333, 0.8333, 0.5233], ["C", 0.6667, 1.0, 0.5233], ["C", 0.8333, 0.3333, 0.5233], ["C", 0.0, 0.6667, 0.5233], ["C", 0.0, 0.1667, 0.5233], ["Si", 0.1667, 0.5, 0.4825], ["Si", 0.3333, 0.8333, 0.4825], ["Si", 0.1667, 1.0, 0.4825], ["Si", 0.3333, 0.3333, 0.4825], ["Si", 0.5, 0.6667, 0.4825], ["Si", 0.5, 0.1667, 0.4825], ["Si", 0.6667, 0.5, 0.4825], ["Si", 0.8333, 0.8333, 0.4825], ["Si", 0.6667, 1.0, 0.4825], ["Si", 0.8333, 0.3333, 0.4825], ["Si", 0.0, 0.6667, 0.4825], ["Si", 0.0, 0.1667, 0.4825], ["C", 0.1667, 0.6667, 0.4689], ["C", 0.3333, 0.0, 0.4689], ["C", 0.1667, 0.1667, 0.4689], ["C", 0.3333, 0.5, 0.4689], ["C", 0.5, 0.8333, 0.4689], ["C", 0.5, 0.3333, 0.4689], ["C", 0.6667, 0.6667, 0.4689], ["C", 0.8333, 0.0, 0.4689], ["C", 0.6667, 0.1667, 0.4689], ["C", 0.8333, 0.5, 0.4689], ["C", 0.0, 0.8333, 0.4689], ["C", 0.0, 0.3333, 0.4689], ["Si", 0.1667, 0.6667, 0.4282], ["Si", 0.3333, 0.0, 0.4282], ["Si", 0.1667, 0.1667, 0.4282], ["Si", 0.3333, 0.5, 0.4282], ["Si", 0.5, 0.8333, 0.4282], ["Si", 0.5, 0.3333, 0.4282], ["Si", 0.6667, 0.6667, 0.4282], ["Si", 0.8333, 0.0, 0.4282], ["Si", 0.6667, 0.1667, 0.4282], ["Si", 0.8333, 0.5, 0.4282], ["Si", 0.0, 0.8333, 0.4282], ["Si", 0.0, 0.3333, 0.4282], ["C", 1.0, 0.5, 0.4147], ["C", 0.1667, 0.8333, 0.4147], ["C", 0.0, 0.0, 0.4147], ["C", 0.1667, 0.3333, 0.4147], ["C", 0.3333, 0.6667, 0.4147], ["C", 0.3333, 0.1667, 0.4147], ["C", 0.5, 0.5, 0.4147], ["C", 0.6667, 0.8333, 0.4147], ["C", 0.5, 1.0, 0.4147], ["C", 0.6667, 0.3333, 0.4147], ["C", 0.8333, 0.6667, 0.4147], ["C", 0.8333, 0.1667, 0.4147], ["Si", 1.0, 0.5, 0.3739], ["Si", 0.1667, 0.8333, 0.3739], ["Si", 0.0, 0.0, 0.3739], ["Si", 0.1667, 0.3333, 0.3739], ["Si", 0.3333, 0.6667, 0.3739], ["Si", 0.3333, 0.1667, 0.3739], ["Si", 0.5, 0.5, 0.3739], ["Si", 0.6667, 0.8333, 0.3739], ["Si", 0.5, 1.0, 0.3739], ["Si", 0.6667, 0.3333, 0.3739], ["Si", 0.8333, 0.6667, 0.3739], ["Si", 0.8333, 0.1667, 0.3739], ["C", 0.1667, 0.6667, 0.3603], ["C", 0.3333, 0.0, 0.3603], ["C", 0.1667, 0.1667, 0.3603], ["C", 0.3333, 0.5, 0.3603], ["C", 0.5, 0.8333, 0.3603], ["C", 0.5, 0.3333, 0.3603], ["C", 0.6667, 0.6667, 0.3603], ["C", 0.8333, 0.0, 0.3603], ["C", 0.6667, 0.1667, 0.3603], ["C", 0.8333, 0.5, 0.3603], ["C", 0.0, 0.8333, 0.3603], ["C", 0.0, 0.3333, 0.3603], ["H", 0.1667, 0.6667, 0.3372], ["H", 0.3333, 0.0, 0.3372], ["H", 0.1667, 0.1667, 0.3372], ["H", 0.3333, 0.5, 0.3372], ["H", 0.5, 0.8333, 0.3372], ["H", 0.5, 0.3333, 0.3372], ["H", 0.6667, 0.6667, 0.3372], ["H", 0.8333, 0.0, 0.3372], ["H", 0.6667, 0.1667, 0.3372], ["H", 0.8333, 0.5, 0.3372], ["H", 0.0, 0.8333, 0.3372], ["H", 0.0, 0.3333, 0.3372], ["Si", 0.0001, 0.4999, 0.999], ["Si", 0.1713, 0.8304, 0.9989], ["Si", 0.0032, 0.9988, 0.9978], ["Si", 0.1662, 0.3331, 0.9984], ["Si", 0.3394, 0.6681, 0.0003], ["Si", 0.3336, 0.1624, 0.0006], ["Si", 0.4979, 0.4949, 0.9996], ["Si", 0.6699, 0.8332, 0.9976], ["Si", 0.5039, 0.9991, 0.0055], ["Si", 0.6609, 0.3273, 0.9999], ["Si", 0.8308, 0.6638, 0.9989], ["Si", 0.8353, 0.1696, 0.0003], ["C", 0.1688, 0.6651, 0.0132], ["C", 0.3332, 0.9965, 0.0145], ["C", 0.1668, 0.1656, 0.0127], ["C", 0.3333, 0.498, 0.0132], ["C", 0.5056, 0.8325, 0.0143], ["C", 0.4981, 0.3301, 0.0141], ["C", 0.6656, 0.665, 0.0128], ["C", 0.836, 0.9998, 0.0122], ["C", 0.6694, 0.1677, 0.015], ["C", 0.8311, 0.4971, 0.0126], ["C", 0.002, 0.8311, 0.012], ["C", 0.002, 0.3351, 0.0135], ["Si", 0.1666, 0.6662, 0.054], ["Si", 0.333, 0.9992, 0.055], ["Si", 0.1662, 0.1666, 0.0537], ["Si", 0.333, 0.4992, 0.054], ["Si", 0.5014, 0.8331, 0.0548], ["Si", 0.4997, 0.3332, 0.0544], ["Si", 0.6665, 0.6666, 0.0537], ["Si", 0.834, 0.9997, 0.0535], ["Si", 0.6672, 0.1671, 0.0552], ["Si", 0.8329, 0.4996, 0.0537], ["Si", 0.0003, 0.833, 0.0535], ["Si", 0.0008, 0.334, 0.054], ["C", 0.1667, 0.5, 0.0678], ["C", 0.3333, 0.8333, 0.0678], ["C", 0.1667, 1.0, 0.0678], ["C", 0.3333, 0.3333, 0.0678], ["C", 0.5, 0.6667, 0.0678], ["C", 0.5, 0.1667, 0.0678], ["C", 0.6667, 0.5, 0.0678], ["C", 0.8333, 0.8333, 0.0678], ["C", 0.6667, 1.0, 0.0678], ["C", 0.8333, 0.3333, 0.0678], ["C", 0.0, 0.6667, 0.0678], ["C", 0.0, 0.1667, 0.0678], ["Si", 0.1667, 0.5, 0.1086], ["Si", 0.3333, 0.8333, 0.1086], ["Si", 0.1667, 1.0, 0.1086], ["Si", 0.3333, 0.3333, 0.1086], ["Si", 0.5, 0.6667, 0.1086], ["Si", 0.5, 0.1667, 0.1086], ["Si", 0.6667, 0.5, 0.1086], ["Si", 0.8333, 0.8333, 0.1086], ["Si", 0.6667, 1.0, 0.1086], ["Si", 0.8333, 0.3333, 0.1086], ["Si", 0.0, 0.6667, 0.1086], ["Si", 0.0, 0.1667, 0.1086], ["C", 0.1667, 0.6667, 0.1222], ["C", 0.3333, 0.0, 0.1222], ["C", 0.1667, 0.1667, 0.1222], ["C", 0.3333, 0.5, 0.1222], ["C", 0.5, 0.8333, 0.1222], ["C", 0.5, 0.3333, 0.1222], ["C", 0.6667, 0.6667, 0.1222], ["C", 0.8333, 0.0, 0.1222], ["C", 0.6667, 0.1667, 0.1222], ["C", 0.8333, 0.5, 0.1222], ["C", 0.0, 0.8333, 0.1222], ["C", 0.0, 0.3333, 0.1222], ["Si", 0.1667, 0.6667, 0.1629], ["Si", 0.3333, 0.0, 0.1629], ["Si", 0.1667, 0.1667, 0.1629], ["Si", 0.3333, 0.5, 0.1629], ["Si", 0.5, 0.8333, 0.1629], ["Si", 0.5, 0.3333, 0.1629], ["Si", 0.6667, 0.6667, 0.1629], ["Si", 0.8333, 0.0, 0.1629], ["Si", 0.6667, 0.1667, 0.1629], ["Si", 0.8333, 0.5, 0.1629], ["Si", 0.0, 0.8333, 0.1629], ["Si", 0.0, 0.3333, 0.1629], ["C", 1.0, 0.5, 0.1764], ["C", 0.1667, 0.8333, 0.1764], ["C", 0.0, 0.0, 0.1764], ["C", 0.1667, 0.3333, 0.1764], ["C", 0.3333, 0.6667, 0.1764], ["C", 0.3333, 0.1667, 0.1764], ["C", 0.5, 0.5, 0.1764], ["C", 0.6667, 0.8333, 0.1764], ["C", 0.5, 1.0, 0.1764], ["C", 0.6667, 0.3333, 0.1764], ["C", 0.8333, 0.6667, 0.1764], ["C", 0.8333, 0.1667, 0.1764], ["Si", 1.0, 0.5, 0.2172], ["Si", 0.1667, 0.8333, 0.2172], ["Si", 0.0, 0.0, 0.2172], ["Si", 0.1667, 0.3333, 0.2172], ["Si", 0.3333, 0.6667, 0.2172], ["Si", 0.3333, 0.1667, 0.2172], ["Si", 0.5, 0.5, 0.2172], ["Si", 0.6667, 0.8333, 0.2172], ["Si", 0.5, 1.0, 0.2172], ["Si", 0.6667, 0.3333, 0.2172], ["Si", 0.8333, 0.6667, 0.2172], ["Si", 0.8333, 0.1667, 0.2172], ["C", 0.1667, 0.6667, 0.2308], ["C", 0.3333, 0.0, 0.2308], ["C", 0.1667, 0.1667, 0.2308], ["C", 0.3333, 0.5, 0.2308], ["C", 0.5, 0.8333, 0.2308], ["C", 0.5, 0.3333, 0.2308], ["C", 0.6667, 0.6667, 0.2308], ["C", 0.8333, 0.0, 0.2308], ["C", 0.6667, 0.1667, 0.2308], ["C", 0.8333, 0.5, 0.2308], ["C", 0.0, 0.8333, 0.2308], ["C", 0.0, 0.3333, 0.2308], ["H", 0.1667, 0.6667, 0.2539], ["H", 0.3333, 0.0, 0.2539], ["H", 0.1667, 0.1667, 0.2539], ["H", 0.3333, 0.5, 0.2539], ["H", 0.5, 0.8333, 0.2539], ["H", 0.5, 0.3333, 0.2539], ["H", 0.6667, 0.6667, 0.2539], ["H", 0.8333, 0.0, 0.2539], ["H", 0.6667, 0.1667, 0.2539], ["H", 0.8333, 0.5, 0.2539], ["H", 0.0, 0.8333, 0.2539], ["H", 0.0, 0.3333, 0.2539], ["Zr", 0.3001, 0.7806, 0.7228], ["O", 0.9912, 0.9886, 0.6273], ["O", 0.7912, 0.7426, 0.8377], ["La", 0.8071, 0.3583, 0.9302], ["La", 0.2957, 0.9952, 0.6601], ["La", 0.437, 0.6758, 0.6595], ["Zr", 0.5973, 0.3031, 0.7881], ["O", 0.146, 0.816, 0.6262], ["O", 0.0052, 0.3457, 0.9101], ["O", 0.4082, 0.9026, 0.76], ["O", 0.4278, 0.1687, 0.9072], ["O", 0.6626, 0.3978, 0.7461], ["O", 0.7605, 0.2562, 0.7873], ["O", 0.9997, 0.5066, 0.9637], ["O", 0.865, 0.9863, 0.6837], ["O", 0.727, 0.9929, 0.8078], ["La", 0.0901, 0.2135, 0.6582], ["La", 0.0099, 0.8084, 0.9307], ["O", 0.8309, 0.1842, 0.9659], ["O", 0.3555, 0.8205, 0.906], ["O", 0.2027, 0.1206, 0.6847], ["La", 0.8573, 0.571, 0.8596], ["O", 0.8239, 0.6638, 0.9635], ["La", 0.2043, 0.2626, 0.7956], ["O", 0.7211, 0.7075, 0.7425], ["La", 0.9008, 0.2498, 0.7474], ["Zr", 0.8343, 0.8213, 0.6563], ["O", 0.3508, 0.3859, 0.8342], ["La", 0.0095, 0.5932, 0.6537], ["O", 0.8566, 0.1818, 0.6268], ["La", 0.6679, 0.8792, 0.7177], ["O", 0.334, 0.182, 0.628], ["O", 0.471, 0.9703, 0.8554], ["O", 0.0111, 0.8245, 0.7601], ["La", 0.4984, 0.5208, 0.7533], ["O", 0.2138, 0.643, 0.6839], ["La", 0.0518, 0.9853, 0.7186], ["O", 0.6677, 0.0911, 0.9162], ["O", 0.831, 0.6617, 0.6272], ["La", 0.4936, 0.2192, 0.8605], ["O", 0.4813, 0.7085, 0.8503], ["O", 0.707, 0.129, 0.7188], ["La", 0.9129, 0.1052, 0.9289], ["O", 0.1643, 0.3341, 0.9631], ["Zr", 0.2518, 0.8, 0.8667], ["La", 0.2239, 0.9372, 0.7872], ["La", 0.5746, 0.4235, 0.6613], ["O", 0.4123, 0.6598, 0.7282], ["O", 0.4765, 0.8975, 0.6925], ["La", 0.6083, 0.9091, 0.884], ["O", 0.516, 0.1941, 0.6803], ["O", 0.6408, 0.302, 0.9653], ["O", 0.5036, 0.0085, 0.6286], ["O", 0.8483, 0.5833, 0.9081], ["La", 0.637, 0.6455, 0.9307], ["O", 0.2574, 0.9435, 0.717], ["O", 0.4964, 0.5179, 0.6258], ["O", 0.7422, 0.3103, 0.8488], ["O", 0.0938, 0.8417, 0.8774], ["Zr", 0.5534, 0.5772, 0.8361], ["O", 0.0749, 0.0224, 0.8104], ["Zr", 0.817, 0.1905, 0.8277], ["O", 0.8357, 0.0877, 0.8633], ["La", 0.4469, 0.0184, 0.941], ["La", 0.8749, 0.6027, 0.7266], ["O", 0.175, 0.3743, 0.6238], ["O", 0.3917, 0.2444, 0.7653], ["O", 0.6744, 0.8344, 0.6279], ["La", 0.4986, 0.1416, 0.7271], ["O", 0.671, 0.8308, 0.9624], ["O", 0.4487, 0.1343, 0.8114], ["O", 0.3041, 0.6739, 0.6236], ["La", 0.3103, 0.2815, 0.9306], ["La", 0.8265, 0.8444, 0.7874], ["O", 0.3354, 0.1441, 0.966], ["O", 0.1292, 0.5892, 0.8723], ["O", 0.6403, 0.4811, 0.8066], ["O", 0.1863, 0.3627, 0.7505], ["O", 0.1883, 0.8348, 0.9635], ["Zr", 0.1991, 0.4695, 0.7121], ["O", 0.4933, 0.4819, 0.9644], ["O", 0.123, 0.1626, 0.893], ["O", 0.6821, 0.3368, 0.6276], ["La", 0.9775, 0.972, 0.8605], ["O", 0.8229, 0.8631, 0.9051], ["O", 0.0293, 0.2975, 0.8209], ["La", 0.4781, 0.8461, 0.8079], ["O", 0.6571, 0.6883, 0.6796], ["O", 0.3236, 0.4397, 0.6845], ["La", 0.1624, 0.3861, 0.8696], ["O", 0.0076, 0.317, 0.6975], ["O", 0.1065, 0.5982, 0.7353], ["La", 0.6951, 0.1475, 0.6627], ["O", 0.6116, 0.4833, 0.8681], ["O", 0.5444, 0.6687, 0.7939], ["O", 0.9758, 0.7869, 0.6831], ["O", 0.886, 0.029, 0.7496], ["O", 0.8109, 0.4756, 0.6832], ["O", 0.0083, 0.9969, 0.9623], ["La", 0.2044, 0.5743, 0.9309], ["O", 0.3609, 0.6857, 0.9659], ["O", 0.352, 0.4964, 0.9069], ["O", 0.2317, 0.7904, 0.8218]]}, "structure_after_r2scan": {"lattice_angstrom": [[9.228, 5.328, 0.0], [-9.228, 5.328, 0.0], [0.0, 0.0, 46.361]], "sites_fractional": [["Si", 0.0003, 0.4992, 0.5813], ["Si", 0.1611, 0.8316, 0.5912], ["Si", 0.9959, 0.996, 0.5917], ["Si", 0.1718, 0.3433, 0.5914], ["Si", 0.3316, 0.6703, 0.5898], ["Si", 0.3338, 0.1692, 0.5934], ["Si", 0.4989, 0.5015, 0.5911], ["Si", 0.6652, 0.8319, 0.5919], ["Si", 0.5033, 0.0019, 0.5935], ["Si", 0.6676, 0.3308, 0.5925], ["Si", 0.8318, 0.6665, 0.5906], ["Si", 0.8356, 0.1673, 0.5925], ["C", 0.1648, 0.6683, 0.5758], ["C", 0.3328, 0.9999, 0.5794], ["C", 0.1655, 0.1684, 0.5794], ["C", 0.3355, 0.5047, 0.5767], ["C", 0.5011, 0.8358, 0.578], ["C", 0.5014, 0.3337, 0.5786], ["C", 0.6666, 0.6665, 0.5774], ["C", 0.8321, 0.0, 0.5782], ["C", 0.6689, 0.1672, 0.5784], ["C", 0.8319, 0.4992, 0.5775], ["C", 0.9976, 0.8325, 0.577], ["C", 0.0004, 0.3325, 0.5768], ["Si", 0.167, 0.6677, 0.5353], ["Si", 0.3333, 0.0005, 0.5379], ["Si", 0.1668, 0.1668, 0.5379], ["Si", 0.3344, 0.5008, 0.5367], ["Si", 0.5011, 0.8341, 0.5373], ["Si", 0.4997, 0.3324, 0.5376], ["Si", 0.6666, 0.6672, 0.537], ["Si", 0.8323, 0.9996, 0.5374], ["Si", 0.6662, 0.1658, 0.5376], ["Si", 0.8321, 0.4997, 0.5358], ["Si", 0.9995, 0.8338, 0.5368], ["Si", 0.9998, 0.3319, 0.5358], ["C", 0.1667, 0.5, 0.5233], ["C", 0.3333, 0.8333, 0.5233], ["C", 0.1667, 1.0, 0.5233], ["C", 0.3333, 0.3333, 0.5233], ["C", 0.5, 0.6667, 0.5233], ["C", 0.5, 0.1667, 0.5233], ["C", 0.6667, 0.5, 0.5233], ["C", 0.8333, 0.8333, 0.5233], ["C", 0.6667, 1.0, 0.5233], ["C", 0.8333, 0.3333, 0.5233], ["C", 0.0, 0.6667, 0.5233], ["C", 0.0, 0.1667, 0.5233], ["Si", 0.1667, 0.5, 0.4825], ["Si", 0.3333, 0.8333, 0.4825], ["Si", 0.1667, 1.0, 0.4825], ["Si", 0.3333, 0.3333, 0.4825], ["Si", 0.5, 0.6667, 0.4825], ["Si", 0.5, 0.1667, 0.4825], ["Si", 0.6667, 0.5, 0.4825], ["Si", 0.8333, 0.8333, 0.4825], ["Si", 0.6667, 1.0, 0.4825], ["Si", 0.8333, 0.3333, 0.4825], ["Si", 0.0, 0.6667, 0.4825], ["Si", 0.0, 0.1667, 0.4825], ["C", 0.1667, 0.6667, 0.4689], ["C", 0.3333, 0.0, 0.4689], ["C", 0.1667, 0.1667, 0.4689], ["C", 0.3333, 0.5, 0.4689], ["C", 0.5, 0.8333, 0.4689], ["C", 0.5, 0.3333, 0.4689], ["C", 0.6667, 0.6667, 0.4689], ["C", 0.8333, 0.0, 0.4689], ["C", 0.6667, 0.1667, 0.4689], ["C", 0.8333, 0.5, 0.4689], ["C", 0.0, 0.8333, 0.4689], ["C", 0.0, 0.3333, 0.4689], ["Si", 0.1667, 0.6667, 0.4282], ["Si", 0.3333, 0.0, 0.4282], ["Si", 0.1667, 0.1667, 0.4282], ["Si", 0.3333, 0.5, 0.4282], ["Si", 0.5, 0.8333, 0.4282], ["Si", 0.5, 0.3333, 0.4282], ["Si", 0.6667, 0.6667, 0.4282], ["Si", 0.8333, 0.0, 0.4282], ["Si", 0.6667, 0.1667, 0.4282], ["Si", 0.8333, 0.5, 0.4282], ["Si", 0.0, 0.8333, 0.4282], ["Si", 0.0, 0.3333, 0.4282], ["C", 1.0, 0.5, 0.4147], ["C", 0.1667, 0.8333, 0.4147], ["C", 0.0, 0.0, 0.4147], ["C", 0.1667, 0.3333, 0.4147], ["C", 0.3333, 0.6667, 0.4147], ["C", 0.3333, 0.1667, 0.4147], ["C", 0.5, 0.5, 0.4147], ["C", 0.6667, 0.8333, 0.4147], ["C", 0.5, 1.0, 0.4147], ["C", 0.6667, 0.3333, 0.4147], ["C", 0.8333, 0.6667, 0.4147], ["C", 0.8333, 0.1667, 0.4147], ["Si", 1.0, 0.5, 0.3739], ["Si", 0.1667, 0.8333, 0.3739], ["Si", 0.0, 0.0, 0.3739], ["Si", 0.1667, 0.3333, 0.3739], ["Si", 0.3333, 0.6667, 0.3739], ["Si", 0.3333, 0.1667, 0.3739], ["Si", 0.5, 0.5, 0.3739], ["Si", 0.6667, 0.8333, 0.3739], ["Si", 0.5, 1.0, 0.3739], ["Si", 0.6667, 0.3333, 0.3739], ["Si", 0.8333, 0.6667, 0.3739], ["Si", 0.8333, 0.1667, 0.3739], ["C", 0.1667, 0.6667, 0.3603], ["C", 0.3333, 0.0, 0.3603], ["C", 0.1667, 0.1667, 0.3603], ["C", 0.3333, 0.5, 0.3603], ["C", 0.5, 0.8333, 0.3603], ["C", 0.5, 0.3333, 0.3603], ["C", 0.6667, 0.6667, 0.3603], ["C", 0.8333, 0.0, 0.3603], ["C", 0.6667, 0.1667, 0.3603], ["C", 0.8333, 0.5, 0.3603], ["C", 0.0, 0.8333, 0.3603], ["C", 0.0, 0.3333, 0.3603], ["H", 0.1667, 0.6667, 0.3372], ["H", 0.3333, 0.0, 0.3372], ["H", 0.1667, 0.1667, 0.3372], ["H", 0.3333, 0.5, 0.3372], ["H", 0.5, 0.8333, 0.3372], ["H", 0.5, 0.3333, 0.3372], ["H", 0.6667, 0.6667, 0.3372], ["H", 0.8333, 0.0, 0.3372], ["H", 0.6667, 0.1667, 0.3372], ["H", 0.8333, 0.5, 0.3372], ["H", 0.0, 0.8333, 0.3372], ["H", 0.0, 0.3333, 0.3372], ["Si", 0.9973, 0.499, 0.999], ["Si", 0.1667, 0.829, 0.999], ["Si", 0.0023, 0.9996, 0.9981], ["Si", 0.1651, 0.3337, 0.9988], ["Si", 0.3355, 0.6676, 0.0002], ["Si", 0.3324, 0.1659, 0.0006], ["Si", 0.4967, 0.4958, 0.9995], ["Si", 0.6698, 0.8333, 0.9975], ["Si", 0.502, 0.9984, 0.0103], ["Si", 0.6593, 0.3286, 0.9999], ["Si", 0.8307, 0.6655, 0.999], ["Si", 0.8347, 0.1689, 0.0004], ["C", 0.1661, 0.6648, 0.0133], ["C", 0.3326, 0.9974, 0.0139], ["C", 0.1658, 0.1662, 0.013], ["C", 0.3325, 0.4994, 0.0132], ["C", 0.5038, 0.8325, 0.014], ["C", 0.4973, 0.3313, 0.0142], ["C", 0.6647, 0.6655, 0.0127], ["C", 0.8348, 0.9999, 0.0122], ["C", 0.6674, 0.1671, 0.0149], ["C", 0.8295, 0.4975, 0.0126], ["C", 0.0009, 0.8322, 0.0124], ["C", 0.0003, 0.3347, 0.0135], ["Si", 0.1655, 0.6654, 0.0539], ["Si", 0.3321, 0.9994, 0.0553], ["Si", 0.1661, 0.1671, 0.0537], ["Si", 0.3325, 0.4992, 0.0538], ["Si", 0.5012, 0.8322, 0.0553], ["Si", 0.4996, 0.3339, 0.0543], ["Si", 0.6666, 0.6666, 0.0535], ["Si", 0.8343, 0.9996, 0.0534], ["Si", 0.6678, 0.1677, 0.0557], ["Si", 0.8324, 0.4998, 0.0536], ["Si", 0.9997, 0.8327, 0.0535], ["Si", 0.0009, 0.3338, 0.0539], ["C", 0.1667, 0.5, 0.0678], ["C", 0.3333, 0.8333, 0.0678], ["C", 0.1667, 1.0, 0.0678], ["C", 0.3333, 0.3333, 0.0678], ["C", 0.5, 0.6667, 0.0678], ["C", 0.5, 0.1667, 0.0678], ["C", 0.6667, 0.5, 0.0678], ["C", 0.8333, 0.8333, 0.0678], ["C", 0.6667, 1.0, 0.0678], ["C", 0.8333, 0.3333, 0.0678], ["C", 0.0, 0.6667, 0.0678], ["C", 0.0, 0.1667, 0.0678], ["Si", 0.1667, 0.5, 0.1086], ["Si", 0.3333, 0.8333, 0.1086], ["Si", 0.1667, 1.0, 0.1086], ["Si", 0.3333, 0.3333, 0.1086], ["Si", 0.5, 0.6667, 0.1086], ["Si", 0.5, 0.1667, 0.1086], ["Si", 0.6667, 0.5, 0.1086], ["Si", 0.8333, 0.8333, 0.1086], ["Si", 0.6667, 1.0, 0.1086], ["Si", 0.8333, 0.3333, 0.1086], ["Si", 0.0, 0.6667, 0.1086], ["Si", 0.0, 0.1667, 0.1086], ["C", 0.1667, 0.6667, 0.1222], ["C", 0.3333, 0.0, 0.1222], ["C", 0.1667, 0.1667, 0.1222], ["C", 0.3333, 0.5, 0.1222], ["C", 0.5, 0.8333, 0.1222], ["C", 0.5, 0.3333, 0.1222], ["C", 0.6667, 0.6667, 0.1222], ["C", 0.8333, 0.0, 0.1222], ["C", 0.6667, 0.1667, 0.1222], ["C", 0.8333, 0.5, 0.1222], ["C", 0.0, 0.8333, 0.1222], ["C", 0.0, 0.3333, 0.1222], ["Si", 0.1667, 0.6667, 0.1629], ["Si", 0.3333, 0.0, 0.1629], ["Si", 0.1667, 0.1667, 0.1629], ["Si", 0.3333, 0.5, 0.1629], ["Si", 0.5, 0.8333, 0.1629], ["Si", 0.5, 0.3333, 0.1629], ["Si", 0.6667, 0.6667, 0.1629], ["Si", 0.8333, 0.0, 0.1629], ["Si", 0.6667, 0.1667, 0.1629], ["Si", 0.8333, 0.5, 0.1629], ["Si", 0.0, 0.8333, 0.1629], ["Si", 0.0, 0.3333, 0.1629], ["C", 1.0, 0.5, 0.1764], ["C", 0.1667, 0.8333, 0.1764], ["C", 0.0, 0.0, 0.1764], ["C", 0.1667, 0.3333, 0.1764], ["C", 0.3333, 0.6667, 0.1764], ["C", 0.3333, 0.1667, 0.1764], ["C", 0.5, 0.5, 0.1764], ["C", 0.6667, 0.8333, 0.1764], ["C", 0.5, 1.0, 0.1764], ["C", 0.6667, 0.3333, 0.1764], ["C", 0.8333, 0.6667, 0.1764], ["C", 0.8333, 0.1667, 0.1764], ["Si", 1.0, 0.5, 0.2172], ["Si", 0.1667, 0.8333, 0.2172], ["Si", 0.0, 0.0, 0.2172], ["Si", 0.1667, 0.3333, 0.2172], ["Si", 0.3333, 0.6667, 0.2172], ["Si", 0.3333, 0.1667, 0.2172], ["Si", 0.5, 0.5, 0.2172], ["Si", 0.6667, 0.8333, 0.2172], ["Si", 0.5, 1.0, 0.2172], ["Si", 0.6667, 0.3333, 0.2172], ["Si", 0.8333, 0.6667, 0.2172], ["Si", 0.8333, 0.1667, 0.2172], ["C", 0.1667, 0.6667, 0.2308], ["C", 0.3333, 0.0, 0.2308], ["C", 0.1667, 0.1667, 0.2308], ["C", 0.3333, 0.5, 0.2308], ["C", 0.5, 0.8333, 0.2308], ["C", 0.5, 0.3333, 0.2308], ["C", 0.6667, 0.6667, 0.2308], ["C", 0.8333, 0.0, 0.2308], ["C", 0.6667, 0.1667, 0.2308], ["C", 0.8333, 0.5, 0.2308], ["C", 0.0, 0.8333, 0.2308], ["C", 0.0, 0.3333, 0.2308], ["H", 0.1667, 0.6667, 0.2539], ["H", 0.3333, 0.0, 0.2539], ["H", 0.1667, 0.1667, 0.2539], ["H", 0.3333, 0.5, 0.2539], ["H", 0.5, 0.8333, 0.2539], ["H", 0.5, 0.3333, 0.2539], ["H", 0.6667, 0.6667, 0.2539], ["H", 0.8333, 0.0, 0.2539], ["H", 0.6667, 0.1667, 0.2539], ["H", 0.8333, 0.5, 0.2539], ["H", 0.0, 0.8333, 0.2539], ["H", 0.0, 0.3333, 0.2539], ["Zr", 0.2835, 0.741, 0.7245], ["O", 0.9811, 0.974, 0.6269], ["O", 0.7781, 0.7299, 0.8364], ["La", 0.8023, 0.3552, 0.9295], ["La", 0.3161, 0.9738, 0.6585], ["La", 0.4055, 0.6293, 0.6596], ["Zr", 0.6034, 0.2904, 0.7873], ["O", 0.1415, 0.8099, 0.6259], ["O", 0.0005, 0.3436, 0.911], ["O", 0.3966, 0.8604, 0.7615], ["O", 0.4345, 0.1792, 0.9088], ["O", 0.6214, 0.3597, 0.7443], ["O", 0.8058, 0.313, 0.7874], ["O", 0.995, 0.5044, 0.9638], ["O", 0.8543, 0.9606, 0.6823], ["O", 0.747, 0.0252, 0.7947], ["La", 0.0952, 0.1874, 0.6578], ["La", 0.0121, 0.8154, 0.9296], ["O", 0.8244, 0.1816, 0.9662], ["O", 0.317, 0.8184, 0.9089], ["O", 0.2018, 0.0818, 0.6847], ["La", 0.856, 0.5766, 0.8609], ["O", 0.8274, 0.6707, 0.9638], ["La", 0.1951, 0.2337, 0.7971], ["O", 0.6971, 0.6699, 0.7413], ["La", 0.8815, 0.1977, 0.7516], ["Zr", 0.8117, 0.8005, 0.654], ["O", 0.3371, 0.3816, 0.8338], ["La", 0.9945, 0.5865, 0.6544], ["O", 0.8602, 0.1841, 0.6273], ["La", 0.6497, 0.846, 0.7158], ["O", 0.337, 0.1746, 0.6287], ["O", 0.4477, 0.9587, 0.8605], ["O", 0.9767, 0.769, 0.761], ["La", 0.4837, 0.5018, 0.7563], ["O", 0.1892, 0.6049, 0.6843], ["La", 0.033, 0.941, 0.716], ["O", 0.6593, 0.0863, 0.9164], ["O", 0.8301, 0.654, 0.6261], ["La", 0.5127, 0.2156, 0.8622], ["O", 0.4679, 0.6959, 0.8512], ["O", 0.6891, 0.0994, 0.7216], ["La", 0.9046, 0.0988, 0.9296], ["O", 0.163, 0.3341, 0.9636], ["Zr", 0.2329, 0.7985, 0.8668], ["La", 0.1969, 0.8953, 0.7831], ["La", 0.5563, 0.395, 0.6615], ["O", 0.3912, 0.6197, 0.7275], ["O", 0.4454, 0.8631, 0.6943], ["La", 0.5755, 0.8814, 0.8876], ["O", 0.5165, 0.1768, 0.6818], ["O", 0.6377, 0.2975, 0.9655], ["O", 0.5129, 0.012, 0.6285], ["O", 0.8415, 0.5857, 0.9096], ["La", 0.6393, 0.6408, 0.9307], ["O", 0.2306, 0.9006, 0.725], ["O", 0.4934, 0.5047, 0.626], ["O", 0.7637, 0.3186, 0.854], ["O", 0.0713, 0.8387, 0.8752], ["Zr", 0.5449, 0.5705, 0.8359], ["O", 0.0633, 0.9944, 0.8088], ["Zr", 0.8013, 0.1863, 0.826], ["O", 0.7564, 0.0235, 0.8547], ["La", 0.4432, 0.0278, 0.9419], ["La", 0.8544, 0.5564, 0.7288], ["O", 0.175, 0.3708, 0.6255], ["O", 0.3677, 0.1716, 0.7741], ["O", 0.6658, 0.8202, 0.6271], ["La", 0.4735, 0.1023, 0.728], ["O", 0.6687, 0.8312, 0.9624], ["O", 0.5456, 0.123, 0.8141], ["O", 0.3079, 0.6815, 0.6236], ["La", 0.3031, 0.2845, 0.9302], ["La", 0.8123, 0.8223, 0.7856], ["O", 0.3316, 0.1482, 0.966], ["O", 0.1136, 0.5863, 0.8722], ["O", 0.6044, 0.4542, 0.8046], ["O", 0.1656, 0.3209, 0.7511], ["O", 0.1831, 0.8373, 0.9639], ["Zr", 0.1708, 0.4276, 0.7131], ["O", 0.4911, 0.4809, 0.9644], ["O", 0.1069, 0.1586, 0.8923], ["O", 0.6867, 0.342, 0.6275], ["La", 0.954, 0.9733, 0.8582], ["O", 0.8139, 0.8641, 0.9048], ["O", 0.0147, 0.2488, 0.8282], ["La", 0.488, 0.86, 0.8104], ["O", 0.6365, 0.6656, 0.678], ["O", 0.3003, 0.4, 0.6851], ["La", 0.165, 0.3934, 0.8688], ["O", 0.9868, 0.2741, 0.6965], ["O", 0.0888, 0.5553, 0.7361], ["La", 0.7327, 0.1795, 0.668], ["O", 0.6026, 0.4737, 0.8675], ["O", 0.5439, 0.6703, 0.7945], ["O", 0.9475, 0.7418, 0.6828], ["O", 0.8741, 0.9841, 0.7457], ["O", 0.8044, 0.4318, 0.6834], ["O", 0.0072, 0.9989, 0.9625], ["La", 0.1964, 0.5734, 0.9316], ["O", 0.3573, 0.691, 0.966], ["O", 0.355, 0.5054, 0.9079], ["O", 0.2371, 0.7921, 0.8222]]}, "definitions": "The barrier for holes is the channel's valence edge less the insulator's, and that for electrons is the insulator's conduction edge less the channel's. By our own rule, the glass's valence edge passes over one filled level for every 20 anions, which in oxides usually puts it 0.2 to 0.7 eV under the highest, and with nitrogen can put it further. Its conduction edge passes over up to as many empty levels that are spread over fewer than ten atoms.", "notes_on_the_results": {"caveats": ["Half or more of this design's stacks partly crystallised, so its mean barriers aren't those of a wholly amorphous insulator."]}, "run_times": ["r²SCAN and HSE06 on the channel's crystal (8 atoms): 8 s on 16 vCPUs (Intel Xeon).", "melt, quench and vibrations of the glass with PET-MAD, 6 runs (91 atoms): 1,679 to 1,784 s each on 4 vCPUs (AMD EPYC).", "r²SCAN relaxation of the glass in the DFT code, 6 runs (91 atoms): 136 to 759 s each on 16 vCPUs (AMD EPYC, Intel Xeon).", "levels of the glass in the DFT code, once with HSE06 and twice with dielectric-dependent PBE0, 6 runs (91 atoms): 269 to 463 s each on 16 vCPUs (AMD EPYC, Intel Xeon).", "melt and quench of the insulator on the channel with PET-MAD, 10 runs (271 atoms): 779 to 1,864 s each on 16 vCPUs (AMD EPYC, Intel Xeon).", "r²SCAN relaxation of the stack in the DFT code, 10 runs (367 atoms): 236 to 747 s each on 16 vCPUs (AMD EPYC, Intel Xeon)."]}